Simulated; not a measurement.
{"formula": "Bi2ZnCoO6", "space_group": "R3", "property": "band gap", "method": {"name": "HSE06, without phonons or spin–orbit coupling, but for the values that name the coupling", "program": "dft", "known_error": "We have no test on such magnets, and in our tests on 44 magnetic insulators of 3d metals HSE06 missed the measured gap by 0.7 eV on average."}, "notes": ["Whether the gap is direct is judged in the zone of the magnetic cell, which is twice as large as the crystal's primitive cell and folds its bands.", "If this gap lies between the filled and the empty d levels of Co, HSE06 may overstate it, since in pyrite it sets such levels over 1 eV farther apart than GW does (Zhang and Jiang, 2021, Front. Chem. 9, 747972).", "That is with the moments along c, and is only an estimate, since a magnet's band edges may be other states in the two methods.", "The remaining notes are on the crystal's structure and ground state.", "r²SCAN+U can choose the wrong magnetic order, or give one to a crystal that really has none."], "structure": {"cell": {"a": 5.473, "c": 13.743}, "sites": [["Bi", "3a", 0, 0, 0], ["Bi", "3a", 0, 0, 0.4871], ["Zn", "3a", 0, 0, 0.222], ["Co", "3a", 0, 0, 0.707], ["O", "9b", -0.0025, 0.4235, 0.4464], ["O", "9b", 0.091, 0.7245, 0.2866]], "relaxed_in": "r²SCAN+U (U = 2.3 eV on Co)", "starting_structure": "a calculated one from the Alexandria database"}, "values": {"band_gap_eV": 0.91, "gap_type": "indirect", "least_direct_gap_eV": 1.11, "band_gap_with_spin_orbit_eV": 0.89, "sizes_of_the_largest_moments_within_atomic_spheres_μB": {"O": 0.18}}, "ground_state": {"method": "r²SCAN+U", "program": "dft", "energy_above_hull_meV_per_atom": 114, "band_gap_eV": 0.25, "band_gap_with_spin_orbit_eV": 0.23, "magnetic_order": "antiferromagnetic"}, "notes_on_the_results": {"notes": ["The gap with spin–orbit coupling is HSE06's, less the 0.02 eV that the coupling takes from the gap in r²SCAN+U on this structure.", "The coupling changes the ground state's gap by at most a third, and on average narrows its direct gaps by under a third of the least one, so the bands are taken not to be inverted by it."]}, "run_times": {"this_property": ["HSE06 single point with band energies, 2 runs (20 atoms, 32 k-points, bands at 3 k-points, spin-polarised): 90 to 96 s each on 16 vCPUs (AMD EPYC).", "PBEsol+U single point (20 atoms, 16 k-points, spin-polarised): 11 s on 4 vCPUs (AMD EPYC).", "HSE06 single point (20 atoms, 32 k-points, spin-polarised): 48 s on 16 vCPUs (AMD EPYC).", "Together these used 63 vCPU-minutes."]}}